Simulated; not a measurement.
{"material": "amorphous N₃₈Si₃₂H₃₀ at 2.261 g/cm³", "nominal_atomic_percent": {"H": 30.0, "N": 38.0, "Si": 32.0}, "how_its_cells_were_made": "Learned potentials (NEPs) cooled 6 melts of about 126 atoms (starting temperature 4000 K) at 8.7 to 8.8 K/ps, at the stated density. Of several coolings of each, the amorphous one of lowest energy was annealed by the learned potential PET-MAD. The amorphous ones were 6 from the NEP fitted to PBEsol. VASP, in r²SCAN+rVV10 without spin, then relaxed each glass's atoms at 0 K. Springs hindered gas molecules from forming while it was hot. The density is an input. So fast a quench leaves far more dangling bonds than a real film has, and the composition may really crystallise or unmix.", "cell": "Number 1 of 6. One cell's values scatter about the glass's.", "atoms_in_the_cell": {"H": 38, "N": 48, "Si": 40}, "structure": {"method": "A learned potential's quench, last relaxed in r²SCAN+rVV10 by our DFT code.", "cubic_cell_side_angstrom": 11.044, "positions_angstrom": {"H": [[10.67, 3.27, 5.32], [9.22, 4.02, 9.17], [10.42, 1.27, 5.99], [1.6, 2.38, 7.67], [8.65, 2.17, 8.67], [7.9, 4.64, 6.3], [8.62, 5.9, 3.71], [3.51, 0.65, 6.49], [6.21, 3.67, 0.65], [8.67, 4.5, 2.1], [5.31, 4.47, 4.85], [0.1, 4.02, 0.61], [4.45, 2.62, 8.28], [2.99, 4.59, 4.13], [10.51, 3.1, 8.78], [10.86, 2.14, 2.08], [2.35, 2.71, 5.37], [0.39, 0.88, 9.28], [3.05, 2.73, 10.18], [7.68, 1.76, 0.69], [7.26, 3.56, 10.11], [3.27, 4.58, 7.64], [6.8, 5.36, 9.54], [1.72, 0.88, 6.21], [5.91, 5.23, 7.04], [2.11, 2.82, 2.99], [1.65, 2.12, 0.76], [3.14, 1.03, 3.6], [1.0, 7.88, 4.19], [9.21, 5.45, 0.64], [4.69, 5.08, 10.81], [5.73, 1.48, 6.98], [7.96, 3.04, 5.07], [4.77, 2.38, 5.23], [6.61, 7.03, 2.81], [0.22, 5.09, 3.34], [3.93, 2.48, 1.45], [5.36, 0.77, 11.02]], "N": [[4.95, 4.92, 2.33], [2.51, 9.59, 2.47], [9.4, 7.84, 6.8], [7.92, 4.08, 2.63], [9.58, 7.83, 1.55], [3.04, 9.18, 5.13], [4.01, 0.52, 3.68], [3.37, 0.36, 9.1], [5.32, 10.03, 7.15], [2.12, 9.04, 10.69], [6.73, 7.69, 10.83], [6.78, 7.17, 5.39], [9.16, 6.67, 4.12], [11.04, 8.41, 9.11], [2.28, 6.86, 8.89], [5.36, 9.17, 3.38], [3.82, 7.23, 0.81], [9.07, 9.78, 10.85], [4.78, 9.54, 0.83], [0.31, 9.87, 6.24], [0.08, 3.86, 6.01], [5.49, 1.59, 10.43], [8.61, 5.33, 6.52], [9.68, 3.55, 8.4], [2.6, 9.42, 7.84], [10.62, 10.46, 1.96], [9.0, 6.87, 9.64], [2.43, 4.73, 7.08], [4.63, 8.42, 9.35], [4.3, 6.81, 4.23], [0.32, 8.36, 3.6], [10.98, 5.91, 7.81], [0.55, 10.99, 9.64], [0.45, 6.54, 0.01], [6.76, 7.52, 8.07], [8.11, 1.45, 9.17], [9.37, 10.27, 8.07], [6.58, 0.46, 4.85], [4.31, 7.27, 6.91], [0.17, 5.74, 2.57], [2.46, 4.68, 1.14], [7.84, 10.02, 2.56], [8.93, 1.27, 3.49], [6.25, 2.41, 3.09], [0.7, 0.33, 3.89], [1.79, 7.29, 6.16], [6.89, 10.05, 9.32], [8.79, 10.01, 5.25]], "Si": [[0.84, 5.23, 1.07], [5.94, 6.7, 6.83], [10.23, 9.9, 9.51], [9.27, 9.55, 1.51], [1.25, 7.65, 10.04], [5.06, 8.07, 10.95], [7.89, 0.02, 8.32], [2.54, 2.98, 1.57], [8.05, 10.87, 4.1], [0.5, 0.4, 5.58], [7.91, 2.66, 3.63], [7.3, 6.74, 9.5], [5.34, 1.47, 4.21], [9.74, 6.75, 0.18], [6.45, 0.24, 6.56], [3.4, 7.5, 5.48], [10.06, 4.64, 7.12], [2.1, 10.3, 9.47], [6.27, 3.82, 2.09], [3.81, 10.73, 7.54], [3.97, 5.52, 0.99], [9.67, 9.52, 6.52], [7.13, 2.12, 10.39], [6.27, 9.65, 1.86], [8.51, 6.87, 5.68], [5.95, 9.01, 8.4], [1.65, 3.33, 6.51], [7.37, 9.41, 10.81], [5.87, 7.61, 3.96], [0.84, 9.86, 2.98], [3.48, 7.88, 8.3], [10.03, 7.26, 8.29], [10.48, 0.93, 2.82], [3.77, 9.87, 3.7], [1.73, 9.03, 6.31], [1.57, 6.15, 7.47], [4.35, 5.12, 3.94], [3.15, 8.9, 1.07], [10.31, 7.17, 2.99], [4.08, 1.89, 9.52]]}}, "density": {"method": "It's an input.", "g_per_cm3": 2.26}, "pressure": {"method": "The static pressure at that density, in r²SCAN+rVV10 by our DFT code.", "known_error": "It was within 1.5 GPa of VASP's in 19 films. It depends on the quench, and isn't a prediction of a deposited film's stress.", "gpa": 1.9}, "thermal_conductivity": {"method": "Calculated by the harmonic theory of Allen and Feldman, in r²SCAN+rVV10 without spin, by our plane-wave PAW DFT code. That relaxed the cell's atoms again at its volume, to 0.003 eV/Å, and found its force constants by perturbation theory, at 500 eV and the k-point (¼, ¼, ¼). They were interpolated to 4×4×4 wavevectors, with the long-ranged forces of the Born charges. A mode's diffusivity sums its couplings to the others by the heat flux, and we gave that sum's delta function a Gaussian's standard deviation of 1.8 meV, which is four spacings of the lower half of the modes. The modes have Bose–Einstein statistics, and the structure is frozen at every temperature. Anharmonicity, the long free paths of sound waves, any electrons' heat and a film's interfaces are left out.", "known_error": "It failed its check, and can read far too low. For 17 films of silicon nitride, silicon and carbon at room temperature, it gave a median 0.7 of the measured value, and 0.4 to 1.0 for eight in ten. It told them apart no better than one constant does. Hydrogenated silicon came out at a third of the measured value, and a bulk diamond-like carbon at under a tenth. Three carbon films read 0.8 to 1.5 at room temperature, and 0.4 to 0.9 at 100 K.", "at_300_k_w_per_m_k": 0.799, "along_x_y_and_z_at_300_k_w_per_m_k": [1.01, 0.577, 0.815], "by_temperature_w_per_m_k": {"100 K": 0.334, "150 K": 0.5, "200 K": 0.626, "250 K": 0.723, "300 K": 0.799, "400 K": 0.906, "500 K": 0.974, "600 K": 1.02}}, "dielectric_response": {"method": "Perturbation theory in r²SCAN+rVV10 by our DFT code, on a shifted 2×2×2 mesh, with the ions' part from the harmonic modes at Γ. One soft mode can dominate that part in a cell.", "known_error": "These weren't checked against measurements, and defect levels in a quenched cell's gap can inflate them. In 16 cells the electronic constant was a median 7% above that of a method in VASP, and the static one 11%.", "electronic_dielectric_constant": 3.49, "static_dielectric_constant": 5.99, "mean_born_charges_e": {"H": -0.17, "N": -2.22, "Si": 2.83}}, "run_times": ["r²SCAN+rVV10 relaxation, perturbation theory with a field and Allen–Feldman sums in our DFT code (126 atoms): 736 s on 16 vCPUs (AMD EPYC)."]}